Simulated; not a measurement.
{"formula": "NdCoGe", "space_group": "P4/nmm", "property": "magnetic ground state among collinear orders", "method": {"name": "r²SCAN", "program": "our DFT code", "known_error": "On metals of V to Ni other than oxides and halides in our tests, it told rightly whether a magnet has a net moment or is an antiferromagnet in 82 of 96, made strong magnets' net moments 14% too large on average, and gave moments to 13 of 22 that have no magnetic order. Its competing phases and elements may have used one too. Put on one zero, their energies agreed within 0.13 meV per atom in nine of ten, but about one magnetic run in fifty ended in another state."}, "notes": ["The moments are spins alone, and a site's is that within a sphere whose radius is about 0.4 of its atom's shortest bond.", "Nd is calculated as trivalent, with its 4f electrons held in the core, so their moment and levels are left out. Its PAW file is pslibrary's, regenerated with an added f projector that was set by agreement with VASP.", "r²SCAN puts the magnetic metals Cr, Fe and Co too low in energy beside many of their compounds, so one that has been made can seem unstable, most of all where that element is among its competing phases.", "r²SCAN can give a metal moments that are too large, or that the real one lacks, and can choose the wrong order."], "caution": "Some of these results are doubtful; see the notes after them.", "structure": {"origin_choice": 2, "cell": {"a": 4.279, "c": 6.599}, "sites": [["Nd", "2c", 0.25, 0.25, 0.3052], ["Co", "2a", 0.75, 0.25, 0], ["Ge", "2c", 0.25, 0.25, 0.8089]], "relaxed_in": "r²SCAN", "starting_structure": "a measured one from the Crystallography Open Database"}, "values": {"magnetic_order_without_4f_moments": "antiferromagnetic", "kind_of_order_is_decided_in_this_method": true, "net_moment_without_4f_moments_μB_per_formula_unit": 0.0, "site_moments_without_4f_moments_μB": {"Nd": [0.06, -0.06, 0.0], "Co": [1.5, -1.5], "Ge": [0.04, -0.04, 0.0]}, "list_of_orders": [{"order": "the ground state's order (spins opposed in 1/4 of the Co–Co pairs at 3.04 Å and half at 6.54 Å)", "energy_meV_per_magnetic_atom": -22}, {"order": "spins opposed in 1/4 of the Co–Co pairs at 3.04 Å and all at 6.54 Å", "energy_meV_per_magnetic_atom": -20}, {"order": "spins opposed in half of the Co–Co pairs at 3.04 Å and all at 6.54 Å", "energy_meV_per_magnetic_atom": -5.4}, {"order": "spins opposed in half of the Co–Co pairs at 3.04 Å and half at 6.54 Å", "energy_meV_per_magnetic_atom": -4.6}, {"order": "parallel spins", "energy_meV_per_magnetic_atom": 0}, {"order": "spins opposed in all of the Co–Co pairs at 3.04 Å and all at 6.54 Å", "energy_meV_per_magnetic_atom": 62}]}, "measured": ["The measured magnetic order of its Nd atoms is antiferromagnetic, in ferromagnetic layers stacked + + - - along c, by neutron diffraction, on a powder, at low temperature (Welter et al., Journal of Alloys and Compounds, 1993). The calculation holds the 4f electrons of Nd in the core, and so leaves out their moments.", "The measured ordered moment of its Nd atoms is 2.62 μB, by neutron diffraction, on a powder (Welter et al., Journal of Alloys and Compounds, 1993). The calculation holds the 4f electrons of Nd in the core, and so leaves out their moments.", "A real order can be non-collinear, or repeat over a longer distance than any of the few arrangements that are calculated.", "An ordered moment that is measured by neutrons includes the orbital part, and in an antiferromagnet is lowered by zero-point fluctuations of the spins, while a calculated one is the spin within a sphere."], "ground_state": {"method": "r²SCAN", "program": "our DFT code", "energy_above_hull_meV_per_atom": 26}, "notes_on_the_results": {"notes": ["By their coarse meshes of k-points, the list's energies can be several meV off.", "Learned potentials relaxed some other structures of this formula and put them higher, and DFT didn't calculate them, so one may still be lower.", "Spins are opposed in 1/4 of the Co–Co pairs at 3.03 Å and in half at 4.28 Å. The spins form (111) layers 2.8 Å apart, two up and two down.", "This is the lowest state found from 12 collinear starts. The list's distances and energies, per Co, are from rougher runs with fewer k-points, on the structure relaxed from parallel spins. With the two compared states relaxed and with the full k-points, this state lies 32 meV per Co below parallel spins. The list leaves out further states, from −3.9 up.", "In its magnetic order, a distortion shifts atoms by up to 0.04 Å, which is averaged out in the structure that is given."]}}